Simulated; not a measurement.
{"formula": "InN", "space_group": "P6_3mc", "property": "an insulator's gap, onset of absorption and refractive index, with and without spin–orbit coupling", "method": {"name": "an absorption spectrum with spin–orbit coupling, starting from the crystal as relaxed in r²SCAN", "program": "dft", "settings": {"gap": "HSE06", "wavelength": 589, "thickness": 500}, "run_in": "r²SCAN with spin–orbit coupling", "in_general": "Direct transitions are summed as independent particles on r²SCAN's bands, with spin–orbit coupling and without it. Both spectra get the shift that would give the plain one the chosen gap. Excitons, local fields and phonons are left out. With HSE06's gap, it missed various papers' measurements by 0.4 eV on average, mostly too low, for 15 gaps of Tl, Pb and Bi compounds, and by +4% for eight indices. The DFT code gives the band edges and the shifted dielectric function. By standard formulas, our own scripts work out the absorption, the indices and a film's limiting efficiency under the ASTM G173 spectrum, from NREL."}, "notes": ["Optical spectrum by independent particles, in the DFT code with r²SCAN and spin–orbit coupling, on the structure that r²SCAN relaxed, without excitons, local fields or phonons. Each transition is smeared by 0.1 eV, which limits how well an onset is placed."], "caution": "Some of these results are doubtful; see the notes after them.", "values": {"band_gap_with_spin–orbit_coupling_in_eV": null, "excess_of_the_least_direct_gap_over_the_band_gap_with_spin–orbit_coupling_in_eV": null, "photon_energy_at_which_absorption_reaches_1_per_μm_with_spin–orbit_coupling_in_eV": null, "height_of_the_onset_of_absorption_above_the_band_gap_with_spin–orbit_coupling_in_eV": null, "spread_of_the_onset_of_absorption_between_polarisations_with_spin–orbit_coupling_in_eV": null, "absorption_coefficient_at_589_nm_with_spin–orbit_coupling_in_per_μm": null, "limiting_solar_efficiency_of_a_film_500_nm_thick_with_spin–orbit_coupling_in_%": null, "refractive_index_at_589_nm_with_spin–orbit_coupling": null, "refractive_index_at_589_nm_if_that_lies_below_the_direct_gap_with_spin–orbit_coupling": null, "long-wave_refractive_index_by_independent_particles_with_spin–orbit_coupling": null, "electronic_permittivity_by_independent_particles_with_spin–orbit_coupling": null, "birefringence_at_589_nm_with_spin–orbit_coupling": null, "birefringence_at_589_nm_if_that_lies_below_the_direct_gap_with_spin–orbit_coupling": null, "long-wave_birefringence_by_independent_particles_with_spin–orbit_coupling": null, "Abbe_number_with_spin–orbit_coupling": null}, "structure": {"cell": {"a": 3.548, "c": 5.722}, "sites": [["In", "2b", "1/3", "2/3", 0], ["N", "2b", "1/3", "2/3", 0.3794]], "relaxed_in": "r²SCAN", "starting_structure": "a measured one from the Crystallography Open Database"}, "notes_on_the_results": {"notes": ["Every transition is moved up by 0.61 eV, which without the coupling would make the least direct gap the same as in HSE06, 0.67 eV. The coupling leaves r²SCAN's least direct gap as it is. It leaves r²SCAN's band gap as it is, so the band gap is taken as HSE06's 0.67 eV.", "Averaged over polarisations, absorption reaches 1 per μm (10⁴ cm⁻¹) at 0.67 eV, which is at the band gap of 0.67 eV, and 10 per μm at 1.89 eV. At 589 nm (2.10 eV) it is 11 per μm.", "Up to 8 eV, the mean ε₂ has a peak of 6.5 at 5.5 eV.", "With the ions held, the mean permittivity is 8.71 in the static limit, for a long-wave index of 2.95 and a birefringence of 0.105. At 589 nm the mean refractive index is 2.50 (2.48 across c and 2.55 along c), with a birefringence of 0.065. That photon's energy lies above the direct gap, so the index there is the real part of a complex one, and can change fast with the wavelength. The mean index doesn't rise from 656 nm to 486, where it is 2.54 and 2.46, so it has no Abbe number.", "Sunlight (AM1.5G) offers 61.1 mA/cm² above the band gap of 0.67 eV, of which a film 500 nm thick on a mirror, with no reflection at its front, absorbs 61.0. With only the radiative loss of a perfect absorber with that gap, the film's efficiency would be 22.5%.", "Without the coupling, by the same functional and shift, absorption would reach 1 per μm at 0.67 eV, which is at its band gap of 0.67 eV; at 589 nm the absorption would be 11 per μm and the index 2.50; the film's efficiency would be 22.5%.", "The shift exceeds the unshifted direct gap with the coupling, so the strength of the absorption near the edge is uncertain. The coupling could be strong enough here to have inverted the bands, which this crystal's symmetry wouldn't show. If it has, this isn't an ordinary insulator's spectrum. With the coupling the unshifted direct gap is under 0.15 eV. In this sum one k-point at so narrow a gap stands for its whole cell of the mesh, or is missed, so the absorption near the edge and the permittivity can be out several times over.", "These values don't count as results."]}, "run_times": {"this_calculation": ["HSE06 single point with band energies, 2 runs (4 atoms, 320 k-points): 10 s (bands at 1 k-point) and 19 s (bands at 3 k-points) on 16 vCPUs.", "r²SCAN+SOC single point with band energies (4 atoms, 600 k-points, with a search for the band edges over many further k-points): 29 s on 4 vCPUs (Intel Xeon).", "r²SCAN+SOC ground state and band symmetries (4 atoms, 384 k-points): 14 s on 16 vCPUs (Intel Xeon).", "r²SCAN+SOC single point with independent-particle optics (4 atoms, 600 k-points, 75,000-point k-mesh for the optics, 28 empty bands): 9.4 min on 16 vCPUs (Intel Xeon).", "r²SCAN single point with independent-particle optics (4 atoms, 600 k-points, 75,000-point k-mesh for the optics, 14 empty bands): 67 s on 16 vCPUs (AMD EPYC).", "r²SCAN single point with independent-particle optics (4 atoms, 1,152 k-points, 14 empty bands): 93 s on 4 vCPUs (Intel Xeon).", "Together these used 3.1 vCPU-hours."]}}